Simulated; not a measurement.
{"formula": "Ca5AgSn4", "space_group": "P4/mmm", "property": "plasma frequency and Fermi velocity", "method": {"name": "r²SCAN", "program": "The DFT code and BoltzTraP2 26.3.1", "known_error": "In our tests on 28 metals, its plasma frequencies missed the measured ones by 13% in the median and were mostly too high, most of all in the magnets Fe and FeSn, at 1.7 and 2.6 times the measured."}, "notes": ["BoltzTraP2 interpolated the bands from 200 irreducible k-points. The sums over the Fermi surface are at 300 K, without spin–orbit coupling. The plasma frequency is Drude's, unscreened. All electrons are taken to have one mean free path λ, which isn't calculated. Correlations that make electrons heavier are left out."], "structure": {"cell": {"a": 3.557, "c": 21.55}, "sites": [["Ca", "1a", 0, 0, 0], ["Ca", "2g", 0, 0, 0.2075], ["Ca", "2g", 0, 0, 0.4103], ["Ag", "1d", 0.5, 0.5, 0.5], ["Sn", "2h", 0.5, 0.5, 0.1039], ["Sn", "2h", 0.5, 0.5, 0.3112]], "relaxed_in": "r²SCAN", "starting_structure": "a calculated one from the Alexandria database"}, "values": {"plasma_frequency_eV": 5.3, "rms_fermi_velocity_1e5_m_per_s": 8.94, "resistivity_times_mean_free_path_1e-16_ohm_m2": 17.0, "lowest_plasma_frequency_eV": 1.92, "highest_plasma_frequency_eV": 6.34, "resistivity_times_mean_free_path_along_best_axis_1e-16_ohm_m2": 12.2, "resistivity_times_mean_free_path_along_worst_axis_1e-16_ohm_m2": 77.3}, "ground_state": {"method": "r²SCAN", "program": "dft", "energy_above_hull_meV_per_atom": 90, "magnetic_order": "none"}, "notes_on_the_results": {"notes": ["The plasma frequency is 6.34 eV in the ab plane and 1.92 along c, with a root mean square of 5.30. On their own k-mesh, these sums have 0.37 states per eV and atom at the Fermi level.", "The resistivity times λ is 12.2 × 10⁻¹⁶ Ω m² in the ab plane and 77.3 along c, with a harmonic mean of 17.0."]}, "run_times": {"this_property": ["r²SCAN single point with band energies (10 atoms, 162 k-points, bands at 45 k-points): 25 s on 4 vCPUs (AMD EPYC).", "r²SCAN single point with band energies, 4 runs (10 atoms, 162 k-points): from 16 s (bands at 100 k-points) to 29 s (bands at 320 k-points) on 16 vCPUs (AMD EPYC), summing to 88 s.", "BoltzTraP2, band interpolation and Boltzmann transport, 3 runs (10 atoms, 9 bands): from 13 s (45 irreducible k-points) to 15 s (200 irreducible k-points) on 4 vCPUs (AMD EPYC), summing to 42 s.", "Together these used 28 vCPU-minutes."]}}